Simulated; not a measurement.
{"formula": "CaAu4In2Al", "space_group": "R-3m", "property": "plasma frequency and Fermi velocity", "method": {"name": "r²SCAN", "program": "The DFT code and BoltzTraP2 26.3.1", "known_error": "In our tests on 28 metals, its plasma frequencies missed the measured ones by 13% in the median and were mostly too high, most of all in the magnets Fe and FeSn, at 1.7 and 2.6 times the measured."}, "notes": ["BoltzTraP2 interpolated the bands from 144 irreducible k-points. The sums over the Fermi surface are at 300 K, without spin–orbit coupling. The plasma frequency is Drude's, unscreened. All electrons are taken to have one mean free path λ, which isn't calculated. Correlations that make electrons heavier are left out."], "values": {"plasma_frequency_eV": 6.0, "rms_fermi_velocity_1e5_m_per_s": 9.82, "resistivity_times_mean_free_path_1e-16_ohm_m2": 13.9, "lowest_plasma_frequency_eV": 4.33, "highest_plasma_frequency_eV": 6.69, "resistivity_times_mean_free_path_along_best_axis_1e-16_ohm_m2": 11.6, "resistivity_times_mean_free_path_along_worst_axis_1e-16_ohm_m2": 22.9}, "structure": {"cell": {"a": 4.626, "c": 26.952}, "sites": [["Ca", "3a", 0, 0, 0], ["Au", "6c", 0, 0, 0.1436], ["Au", "6c", 0, 0, 0.3982], ["In", "6c", 0, 0, 0.252], ["Al", "3b", 0, 0, 0.5]], "relaxed_in": "r²SCAN", "starting_structure": "a calculated one from the Alexandria database"}, "ground_state": {"method": "r²SCAN", "program": "dft", "energy_above_hull_meV_per_atom": 108, "magnetic_order": "none"}, "notes_on_the_results": {"notes": ["The plasma frequency is 6.69 eV in the ab plane and 4.33 along c, with a root mean square of 6.00. On their own k-mesh, these sums have 0.30 states per eV and atom at the Fermi level.", "The resistivity times λ is 11.6 × 10⁻¹⁶ Ω m² in the ab plane and 22.9 along c, with a harmonic mean of 13.9."]}, "run_times": {"this_property": ["r²SCAN single point with band energies (8 atoms, 338 k-points, bands at 58 k-points): 34 s on 4 vCPUs (Intel Xeon).", "r²SCAN single point with band energies, 2 runs (8 atoms, 338 k-points): 6 s (bands at 144 k-points) and 9 s (bands at 320 k-points) on 16 vCPUs (AMD EPYC).", "BoltzTraP2, band interpolation and Boltzmann transport, 2 runs (8 atoms, 6 bands): 11 s (144 irreducible k-points) and 13 s (58 irreducible k-points) on 4 vCPUs (Intel Xeon).", "Together these used 7.9 vCPU-minutes."]}}